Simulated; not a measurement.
{"molecule": "ZrH(NHMe)3", "what": "How hydridotris(methylamido)zirconium ionises, takes up an electron and breaks into ions, in the gas", "formula": "C3H13N3Zr", "ligands": {"NHMe": "methylamido"}, "about": "Each species is calculated as one molecule in vacuum, in its lowest form found. Molecules are chosen to fill series, and some have never been made.", "series": ["The ions of MH(NHMe)3, in the gas", "The ions of ZrHX3, in the gas", "The ions of ZrH₄₋ₙ(NHMe)ₙ, in the gas", "Ions by the loss of H from MH(NHMe)3, in the gas", "Ions by the loss of H from ZrHX3, in the gas", "Ions by the loss of NHMe from MH(NHMe)3, in the gas", "Ions by the loss of X from ZrHX3, in the gas"], "method": {"program": "PySCF 2.15.1, with density fitting. Our own code converges most of its orbitals, by direct minimisation, moves the atoms, and does some of its sums in a faster order.", "structures": "Relaxed in ωB97X-D3(BJ) and def2-TZVP (def2-SVP on C and H past 12 atoms), with core potentials beyond Kr, and with diffuse s and p functions for an anion. Differences of its forces gave the harmonic vibrations. Hirshfeld's charges and spins rest on spherical, spin-restricted Hartree–Fock atoms in their ground configurations, with fractional fillings.", "search": "A neutral's shapes, conformers and spins were searched with the learned potential OrbMol-v2, and then with DFT. Each ion was relaxed in its likely spins, first in def2-SVP, from the neutral's structure, from forms that the potential proposed and, with up to 8 atoms, from stretched and bent ones. It's the lowest form that any start reached, even if its bonds changed. Other isomers weren't searched for, and may lie lower. For ZrH(NHMe)2⁻, a low form with other bonds that the search had passed over was then tried in ωB97M-V. Whatever its spin, such a further form is given only if, with the shared terms, it's over 0.05 eV below the first in ωB97M-V, and below it in another functional too.", "energies": "Differences of single points on those structures, with all electrons and scalar relativity (X2C), in x2c-TZVPPall with diffuse s, p and d functions (on H, x2c-TZVPall with a diffuse s). Each electronic state is the lowest found in ωB97X-D3(BJ), and the other methods start from it. Open shells are unrestricted, and so is a singlet where that was found to lower it. The main method is ωB97M-V, whose VV10 term is added after convergence, and B2GP-PLYP is a double hybrid. Each species has the spin that is lowest in ωB97M-V, unless all three other functionals put another lower. PBE0, and r²SCAN more so, tend to spread a hole or an extra electron too widely, which makes such ions too stable. An anion counts only if it holds its electron, in ωB97M-V and at its own structure, since the energy of one that doesn't depends on the basis.", "CCSD(T)": "On BHandHLYP's determinant of the same state, in x2c-QZVPPall with diffuse s to f functions (on H, x2c-TZVPPall with diffuse s and p). The empty orbitals are cut to the natural ones with fillings over about 10⁻⁴, and MP2 adds the rest. The valence is correlated, with the outer core of groups 1 to 12 and the filled d shell of groups 13 and 14. It isn't extrapolated to a complete basis.", "shared_terms": "Every method's value includes the same spin–orbit shift, from two-component X2C with Boettger's screening, in a split-valence basis, with 30% exact and 70% non-collinear Slater exchange, whose spin part is scaled where a transition metal's spin would otherwise change. In tests that scaling itself lowered a state by up to 0.14 eV (2% of an ionisation energy), and which states had it isn't recorded. The shift can also miss much of a degenerate level's lowering, which matters most in small radicals of heavy metals. Adiabatic values and thresholds are for 0 K, with the same unscaled zero-point energies. Vertical ones have none. An affinity is positive where the anion lies below the neutral.", "neutrals_whose_search_was_refined_in_PBE0-D3(BJ)_in_dft": ["ZrH(NHMe)3", "Zr(NHMe)3", "NHMe"]}, "checks_against_measurements": ["On 24 measured vertical ionisation energies of transition metals' compounds (d⁰ and d¹⁰ halides and oxides, metallocenes and two carbonyls), ωB97M-V is off by a mean of 0.22 eV (2.3%), which passes the limit of 5% that was set beforehand, as do its trends. It had no case like this one, so this counts as unchecked.", "On 23 measured adiabatic ionisation energies of transition metals' compounds (small oxides, carbonyls, Cp compounds and three monofluorides), ωB97M-V is off by a mean of 0.22 eV (2.9%), which passes the limit of 5% that was set beforehand, as do its trends. It had no case like this one, so this counts as unchecked.", "On 36 measured adiabatic electron affinities of transition metals' compounds (mostly oxides and carbonyls, with only two halides), ωB97M-V is off by a mean of 0.20 eV (9.8%), which passes the limit of 12% that was set beforehand, as do its trends. It had no case like this one, so this counts as unchecked.", "On 14 measured vertical detachment energies (two thirds of them of metal halides' closed-shell anions), ωB97M-V is off by a mean of 0.13 eV (2.7%), but that is too few to judge. It gave no value for 1 more. Its mean signed error is -2.0%, and its largest is 0.22 eV. Its differences between related molecules are 17% off, and 5 of the 5 that are clearly not zero have the right sign. The other methods' mean errors are PBE0-D3(BJ) 11.1% on 14, r²SCAN-D4 15.0% on 14, B2GP-PLYP-D3(BJ) 5.4% on 14, CCSD(T) 1.2% on 14.", "On 16 measured thresholds of dissociative ionisation (of halomethanes, three hydrides and three carbonyls), ωB97M-V is off by a mean of 0.25 eV (2.1%), which passes the limit of 3% that was set beforehand, as do its trends. It had no case like this one, so this counts as unchecked.", "Vertical affinities and the other thresholds have no check of their own."], "check_of_the_search": "120 of these molecules, of up to 25 atoms, were drawn at random and calculated again from other starts, with twice the search. Of 63 main-group ones, 59 kept their ionisation energies and adiabatic affinity within 0.05 eV (about 0.5% of an ionisation energy), and in 1 a value changed by over 0.2 eV or only one search found the ion. Of 57 with a transition metal, 54 kept their ionisation energies and adiabatic affinity within 0.05 eV (about 0.5% of an ionisation energy), and in none a value changed by over 0.2 eV or only one search found the ion.", "check_in_a_second_code": "Psi4 1.11 repeated ωB97M-V's single points for 56 small molecules drawn at random, from its own first guess and with no search for the electronic state. Of 99 adiabatic ionisation energies and affinities, 88 agree within 0.02 eV (about 0.2% of an ionisation energy, or 1% of an affinity), and 9 differ by over 0.1 eV. In 8 of those Psi4's total energies are the higher, as they would be if it stopped in a higher state. The median difference is 0.3 meV. ", "ionisation": {"vertical_ionisation_energy": {"eV": {"ωB97M-V": 8.64, "PBE0-D3(BJ)": 8.09, "r²SCAN-D4": 7.74, "B2GP-PLYP-D3(BJ)": 8.62, "CCSD(T)": 8.7}, "agreement": "They agree on its sign, and span 0.96 eV (11% of ωB97M-V's).", "of_which_eV": {"spin–orbit": 0.0}}, "adiabatic_ionisation_energy": {"eV": {"ωB97M-V": 7.77, "PBE0-D3(BJ)": 7.53, "r²SCAN-D4": 7.42, "B2GP-PLYP-D3(BJ)": 7.73, "CCSD(T)": 7.84}, "agreement": "They agree on its sign, and span 0.42 eV (5% of ωB97M-V's).", "of_which_eV": {"zero-point": -0.01, "spin–orbit": 0.0}}, "the_ion's_relaxation_from_the_neutral's_structure_in_ωB97M-V_eV": -0.86, "the_orbital_that_is_emptied_in_ωB97M-V": {"percent_on": {"N 2p": 74, "H 1s": 14, "Zr 4d": 7}, "rms_radius_Å": 1.6, "without_that_electron_it_is_a": "doublet"}}, "attachment": {"adiabatic_electron_affinity": {"eV": {"ωB97M-V": -0.29, "PBE0-D3(BJ)": -0.2, "r²SCAN-D4": -0.18, "B2GP-PLYP-D3(BJ)": -0.39, "CCSD(T)": -0.29}, "agreement": "They agree on its sign, and span 0.21 eV (72% of ωB97M-V's).", "of_which_eV": {"zero-point": 0.15, "spin–orbit": 0.0}}, "anion's_vertical_detachment_energy": {"eV": {"ωB97M-V": 0.21, "PBE0-D3(BJ)": 0.3, "r²SCAN-D4": 0.32, "B2GP-PLYP-D3(BJ)": 0.12, "CCSD(T)": 0.21}, "agreement": "They agree on its sign, and span 0.20 eV (95% of ωB97M-V's).", "of_which_eV": {"spin–orbit": 0.0}}, "the_extra_electron's_orbital_in_the_relaxed_anion_in_ωB97M-V": {"percent_on": {"Zr 4d": 72, "Zr 5s": 10, "H 1s": 6, "beyond the free atoms' filled and partly filled shells": 9}, "rms_radius_Å": 2.3, "without_that_electron_it_is_a": "singlet"}, "notes": ["At the neutral's structure, ZrH(NHMe)3⁻ isn't bound in these calculations, so no vertical affinity is given.", "In ωB97M-V the anion lies above the neutral and a free electron, so it's at best metastable."]}, "breaking": {"a_threshold_is": "The least energy that an electron has to bring, for two parts at rest in their lowest forms. An ion can appear later than that, since no barrier or rate of breaking is calculated, and attachment happens only at the molecule's resonances, which aren't calculated either. A negative threshold means that the step gives out energy. To break a bond into neutrals or an ion pair, an electron usually has to excite the molecule first, which can take several eV more than the energy given. Only the breaks that are listed were calculated, and another, such as one within a ligand or the loss of H2 or HX, may need less.", "breaks": [{"parts": [{"species": "Zr(NHMe)3", "name": "tris(methylamido)zirconium", "spins": {"Zr(NHMe)3": "doublet", "Zr(NHMe)3⁺": "singlet", "Zr(NHMe)3⁻": "singlet"}, "in_ωB97M-V_eV": {"adiabatic ionisation energy": 5.34, "adiabatic electron affinity": 0.1}}, {"species": "H", "name": "hydrogen atom", "spins": {"H": "doublet", "H⁺": "singlet", "H⁻": "singlet"}, "in_ωB97M-V_eV": {"adiabatic ionisation energy": 13.45, "adiabatic electron affinity": 0.76}}], "thresholds": [{"bond dissociation energy at 0 K": "ZrH(NHMe)3 → Zr(NHMe)3 + H", "eV": {"ωB97M-V": 3.23, "PBE0-D3(BJ)": 3.01, "r²SCAN-D4": 3.05, "B2GP-PLYP-D3(BJ)": 3.13, "CCSD(T)": 3.18}, "agreement": "They agree on its sign, and span 0.22 eV (7% of ωB97M-V's).", "of_which_eV": {"zero-point": -0.19, "spin–orbit": 0.0}}, {"dissociative ionisation": "e⁻ + ZrH(NHMe)3 → Zr(NHMe)3⁺ + H + 2 e⁻", "eV": {"ωB97M-V": 8.57, "PBE0-D3(BJ)": 8.36, "r²SCAN-D4": 8.41, "B2GP-PLYP-D3(BJ)": 8.44, "CCSD(T)": 8.59}, "agreement": "They agree on its sign, and span 0.23 eV (3% of ωB97M-V's).", "of_which_eV": {"zero-point": -0.11, "spin–orbit": 0.0}, "dissociation_energy_of_ZrH(NHMe)3⁺_into_these_in_ωB97M-V_eV": 0.8}, {"dissociative ionisation": "e⁻ + ZrH(NHMe)3 → Zr(NHMe)3 + H⁺ + 2 e⁻", "eV": {"ωB97M-V": 16.68, "PBE0-D3(BJ)": 16.64, "r²SCAN-D4": 16.66, "B2GP-PLYP-D3(BJ)": 16.71, "CCSD(T)": 16.78}, "agreement": "They agree on its sign, and span 0.14 eV (1% of ωB97M-V's).", "of_which_eV": {"zero-point": -0.19, "spin–orbit": 0.0}, "dissociation_energy_of_ZrH(NHMe)3⁺_into_these_in_ωB97M-V_eV": 8.91}, {"dissociative attachment": "e⁻ + ZrH(NHMe)3 → Zr(NHMe)3⁻ + H", "eV": {"ωB97M-V": 3.12, "PBE0-D3(BJ)": 2.96, "r²SCAN-D4": 3.02, "B2GP-PLYP-D3(BJ)": 2.94, "CCSD(T)": 2.88}, "agreement": "They agree on its sign, and span 0.24 eV (8% of ωB97M-V's).", "of_which_eV": {"zero-point": -0.27, "spin–orbit": 0.0}, "dissociation_energy_of_ZrH(NHMe)3⁻_into_these_in_ωB97M-V_eV": 2.84}, {"dissociative attachment": "e⁻ + ZrH(NHMe)3 → Zr(NHMe)3 + H⁻", "eV": {"ωB97M-V": 2.46, "PBE0-D3(BJ)": 2.42, "r²SCAN-D4": 2.37, "B2GP-PLYP-D3(BJ)": 2.62, "CCSD(T)": 2.46}, "agreement": "They agree on its sign, and span 0.25 eV (10% of ωB97M-V's).", "of_which_eV": {"zero-point": -0.19, "spin–orbit": 0.0}, "dissociation_energy_of_ZrH(NHMe)3⁻_into_these_in_ωB97M-V_eV": 2.18}, {"ion pair": "e⁻ + ZrH(NHMe)3 → Zr(NHMe)3⁺ + H⁻ + e⁻", "eV": {"ωB97M-V": 7.81, "PBE0-D3(BJ)": 7.78, "r²SCAN-D4": 7.73, "B2GP-PLYP-D3(BJ)": 7.93, "CCSD(T)": 7.86}, "agreement": "They agree on its sign, and span 0.20 eV (3% of ωB97M-V's).", "of_which_eV": {"zero-point": -0.11, "spin–orbit": 0.0}}]}, {"parts": [{"species": "ZrH(NHMe)2", "name": "hydridobis(methylamido)zirconium", "spins": {"ZrH(NHMe)2": "doublet", "ZrH(NHMe)2⁺": "singlet", "ZrH(NHMe)2⁻": "singlet"}, "in_ωB97M-V_eV": {"adiabatic ionisation energy": 5.86, "adiabatic electron affinity": 0.2}}, {"species": "NHMe", "name": "methylaminyl radical", "spins": {"NHMe": "doublet", "NHMe⁺": "singlet", "NHMe⁻": "singlet"}, "in_ωB97M-V_eV": {"adiabatic ionisation energy, to NHMe⁺ (rearranged)": 5.94, "adiabatic electron affinity": 0.39}, "notes": ["NHMe⁺ has 1 stretched or broken C–H bond (2.00 Å) and 1 new N–H contact at a bonding distance (1.02 Å).", "In the search's def2-SVP, the lowest form with the neutral's bonds is a triplet 3.9 eV higher, which may not be a minimum."]}], "thresholds": [{"bond dissociation energy at 0 K": "ZrH(NHMe)3 → ZrH(NHMe)2 + NHMe", "eV": {"ωB97M-V": 4.12, "PBE0-D3(BJ)": 3.95, "r²SCAN-D4": 3.87, "B2GP-PLYP-D3(BJ)": 4.18, "CCSD(T)": 4.2}, "agreement": "They agree on its sign, and span 0.33 eV (8% of ωB97M-V's).", "of_which_eV": {"zero-point": -0.15, "spin–orbit": 0.0}}, {"dissociative ionisation": "e⁻ + ZrH(NHMe)3 → ZrH(NHMe)2⁺ + NHMe + 2 e⁻", "eV": {"ωB97M-V": 9.98, "PBE0-D3(BJ)": 9.81, "r²SCAN-D4": 9.76, "B2GP-PLYP-D3(BJ)": 10.02, "CCSD(T)": 10.11}, "agreement": "They agree on its sign, and span 0.35 eV (4% of ωB97M-V's).", "of_which_eV": {"zero-point": -0.09, "spin–orbit": 0.0}, "dissociation_energy_of_ZrH(NHMe)3⁺_into_these_in_ωB97M-V_eV": 2.21}, {"dissociative ionisation": "e⁻ + ZrH(NHMe)3 → ZrH(NHMe)2 + NHMe⁺ (rearranged) + 2 e⁻", "eV": {"ωB97M-V": 10.06, "PBE0-D3(BJ)": 10.05, "r²SCAN-D4": 10.06, "B2GP-PLYP-D3(BJ)": 10.14, "CCSD(T)": 10.16}, "agreement": "They agree on its sign, and span 0.11 eV (1% of ωB97M-V's).", "of_which_eV": {"zero-point": -0.01, "spin–orbit": 0.0}, "dissociation_energy_of_ZrH(NHMe)3⁺_into_these_in_ωB97M-V_eV": 2.29}, {"dissociative attachment": "e⁻ + ZrH(NHMe)3 → ZrH(NHMe)2⁻ + NHMe", "eV": {"ωB97M-V": 3.92, "PBE0-D3(BJ)": 3.8, "r²SCAN-D4": 3.75, "B2GP-PLYP-D3(BJ)": 3.92, "CCSD(T)": 3.8}, "agreement": "They agree on its sign, and span 0.17 eV (4% of ωB97M-V's).", "of_which_eV": {"zero-point": -0.24, "spin–orbit": 0.0}, "dissociation_energy_of_ZrH(NHMe)3⁻_into_these_in_ωB97M-V_eV": 3.63}, {"dissociative attachment": "e⁻ + ZrH(NHMe)3 → ZrH(NHMe)2 + NHMe⁻", "eV": {"ωB97M-V": 3.73, "PBE0-D3(BJ)": 3.68, "r²SCAN-D4": 3.62, "B2GP-PLYP-D3(BJ)": 3.82, "CCSD(T)": 3.77}, "agreement": "They agree on its sign, and span 0.20 eV (5% of ωB97M-V's).", "of_which_eV": {"zero-point": -0.2, "spin–orbit": 0.0}, "dissociation_energy_of_ZrH(NHMe)3⁻_into_these_in_ωB97M-V_eV": 3.45}, {"ion pair": "e⁻ + ZrH(NHMe)3 → ZrH(NHMe)2⁺ + NHMe⁻ + e⁻", "eV": {"ωB97M-V": 9.6, "PBE0-D3(BJ)": 9.54, "r²SCAN-D4": 9.5, "B2GP-PLYP-D3(BJ)": 9.66, "CCSD(T)": 9.67}, "agreement": "They agree on its sign, and span 0.17 eV (2% of ωB97M-V's).", "of_which_eV": {"zero-point": -0.14, "spin–orbit": 0.0}}]}], "notes": ["In ωB97M-V the lowest dissociative ionisation here is e⁻ + ZrH(NHMe)3 → Zr(NHMe)3⁺ + H + 2 e⁻, at 8.57 eV. It's the lowest in the other methods too.", "In ωB97M-V the lowest dissociative attachment here is e⁻ + ZrH(NHMe)3 → Zr(NHMe)3 + H⁻, at 2.46 eV. It's the lowest in the other methods too."]}, "structures": [{"species": "ZrH(NHMe)3", "spin": "singlet", "in_ωB97X-D3(BJ)": {"parts": [{"part": "Zr", "count": 1, "Hirshfeld_charge_e": 0.6}, {"part": "H", "count": 1, "distances_Å": {"Zr–H": 1.892}, "Hirshfeld_charge_e": -0.21}, {"part": "NHMe", "count": 3, "distances_Å": {"Zr–N": 2.027}, "Hirshfeld_charge_e": -0.13}], "angles_degrees": {"H–Zr–N": [106], "N–Zr–N": [113]}, "zero_point_energy_eV": 4.546, "atoms_Å": "Zr 0.000 0.000 0.000; H -0.753 -0.974 -1.437; C 2.779 -0.591 -0.705; N 1.807 -0.847 0.352; H 3.658 -0.020 -0.354; H 2.307 0.015 -1.504; H 3.136 -1.514 -1.193; H 2.181 -1.422 1.094; C -1.308 -1.575 2.092; N -1.289 -0.221 1.548; H -0.607 -2.215 1.519; H -2.297 -2.057 2.009; H -0.984 -1.621 3.148; H -1.935 0.396 2.019; C -1.160 2.568 -0.788; N 0.137 1.916 -0.647; H -1.369 2.888 -1.823; H -1.279 3.442 -0.122; H -1.965 1.855 -0.521; H 0.905 2.517 -0.909"}}, {"species": "ZrH(NHMe)3⁺", "spin": "doublet", "⟨S²⟩_in_ωB97M-V": 0.76, "starts_relaxed": {"by the learned potential": 32, "by DFT": 3}, "in_ωB97X-D3(BJ)": {"parts": [{"part": "Zr", "count": 1, "Hirshfeld_charge_e": 0.78, "Hirshfeld_spin": -0.01}, {"part": "H", "count": 1, "distances_Å": {"Zr–H": 1.862}, "Hirshfeld_charge_e": -0.18, "Hirshfeld_spin": 0.0}, {"part": "NHMe", "count": 1, "distances_Å": {"Zr–N": 2.248}, "Hirshfeld_charge_e": 0.38, "Hirshfeld_spin": 0.91}, {"part": "NHMe", "count": 1, "distances_Å": {"Zr–N": 1.975}, "Hirshfeld_charge_e": 0.01, "Hirshfeld_spin": 0.01}, {"part": "NHMe", "count": 1, "distances_Å": {"Zr–N": 1.985}, "Hirshfeld_charge_e": 0.02, "Hirshfeld_spin": 0.1}], "angles_degrees": {"H–Zr–N": [100, 116, 117], "N–Zr–N": [97, 104, 117]}, "zero_point_energy_eV": 4.532, "atoms_Å": "Zr 0.000 0.000 0.000; H -0.029 -1.524 -1.069; C 3.133 -0.055 -0.880; N 2.222 0.296 0.171; H 3.689 0.844 -1.209; H 2.608 -0.511 -1.730; H 3.894 -0.761 -0.494; H 2.703 0.723 0.963; C -0.754 -1.597 2.251; N -0.607 -0.188 1.870; H -0.467 -2.247 1.397; H -1.794 -1.855 2.503; H -0.100 -1.866 3.095; H -0.880 0.458 2.601; C -0.340 1.619 -2.376; N -0.387 1.719 -0.914; H 0.424 2.285 -2.808; H -1.313 1.846 -2.837; H -0.083 0.582 -2.674; H -0.643 2.642 -0.586"}}, {"species": "ZrH(NHMe)3⁻", "spin": "doublet", "⟨S²⟩_in_ωB97M-V": 0.75, "starts_relaxed": {"by the learned potential": 32, "by DFT": 3}, "in_ωB97X-D3(BJ)": {"parts": [{"part": "Zr", "count": 1, "Hirshfeld_charge_e": 0.36, "Hirshfeld_spin": 0.77}, {"part": "H", "count": 1, "distances_Å": {"Zr–H": 1.97}, "Hirshfeld_charge_e": -0.28, "Hirshfeld_spin": 0.03}, {"part": "NHMe", "count": 2, "distances_Å": {"Zr–N": 2.11}, "Hirshfeld_charge_e": -0.38, "Hirshfeld_spin": 0.08}, {"part": "NHMe", "count": 1, "distances_Å": {"Zr–N": 2.101}, "Hirshfeld_charge_e": -0.34, "Hirshfeld_spin": 0.06}], "angles_degrees": {"H–Zr–N": [94, 109, 127], "N–Zr–N": [99, 109, 122]}, "zero_point_energy_eV": 4.397, "atoms_Å": "Zr 0.000 0.000 0.000; H -1.370 -0.393 -1.360; C 3.037 -0.534 -1.139; N 2.045 -0.512 -0.087; H 3.824 0.247 -1.033; H 2.546 -0.355 -2.112; H 3.565 -1.510 -1.234; H 2.490 -0.648 0.818; C -1.448 -0.633 2.836; N -0.518 -0.984 1.783; H -1.879 0.362 2.628; H -0.977 -0.566 3.842; H -2.304 -1.336 2.930; H -0.124 -1.908 1.948; C 0.336 3.195 0.566; N -0.201 2.095 -0.205; H -0.437 3.913 0.921; H 1.103 3.794 0.027; H 0.832 2.803 1.472; H -0.661 2.434 -1.045"}}], "run_times": ["ωB97X-D3(BJ) relaxations of a neutral species, with its vibrations, and its single points in four functionals and with spin–orbit coupling, and its ions at that structure, its Hartree–Fock orbitals and its dipole in small fields, in PySCF, 3 runs (14 to 20 atoms): 979 to 2,191 s each on 8 vCPUs (AMD EPYC).", "CCSD(T) in a quadruple-zeta basis, in PySCF, 10 runs (19 to 20 atoms): 903 to 8,948 s each on 32 vCPUs (AMD EPYC, Intel Xeon).", "search over the ions' shapes, conformers and spins, with the learned potential OrbMol-v2, 4 runs (6 to 20 atoms): 38 to 146 s each on 4 vCPUs (AMD EPYC, Intel Xeon).", "ωB97X-D3(BJ) relaxations of a cation, with its vibrations, and its single points in four functionals and with spin–orbit coupling, in PySCF, 3 runs (14 to 20 atoms): 363 to 986 s each on 8 vCPUs (AMD EPYC).", "ωB97X-D3(BJ) relaxations of an anion, with its vibrations, and its single points in four functionals and with spin–orbit coupling, in PySCF, 3 runs (14 to 20 atoms): 1,411 to 1,540 s each on 8 vCPUs (AMD EPYC).", "ωB97X-D3(BJ) relaxations of a neutral species, with its vibrations, and its single points in four functionals and with spin–orbit coupling, and its ions at that structure, its Hartree–Fock orbitals and its dipole in small fields, in PySCF, 2 runs (1 to 6 atoms): 6 to 126 s each on 4 vCPUs (AMD EPYC).", "CCSD(T) in a quadruple-zeta basis, in PySCF, 6 runs (1 to 6 atoms): 4 to 38 s each on 4 vCPUs (AMD EPYC).", "ωB97X-D3(BJ) relaxations of a cation, with its vibrations, and its single points in four functionals and with spin–orbit coupling, in PySCF, 2 runs (1 to 6 atoms): 4 to 101 s each on 4 vCPUs (AMD EPYC).", "ωB97X-D3(BJ) relaxations of an anion, with its vibrations, and its single points in four functionals and with spin–orbit coupling, in PySCF, 3 runs (1 to 14 atoms): 4 to 397 s each on 4 vCPUs (AMD EPYC).", "search over shapes, conformers and spins, with the learned potential OrbMol-v2 (14 atoms): 35 s on 4 vCPUs (AMD EPYC).", "CCSD(T) in a quadruple-zeta basis, in PySCF, 5 runs (14 atoms): 274 to 1,734 s each on 16 vCPUs (AMD EPYC, Intel Xeon)."]}